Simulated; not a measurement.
{"formula": "Ba4PtN", "space_group": "C2/m", "property": "plasma frequency and Fermi velocity", "method": {"name": "r²SCAN+rVV10", "program": "The DFT code and BoltzTraP2 26.3.1", "known_error": "In our tests on 28 metals, its plasma frequencies missed the measured ones by 13% in the median and were mostly too high, most of all in the magnets Fe and FeSn, at 1.7 and 2.6 times the measured."}, "notes": ["BoltzTraP2 interpolated the bands from 685 irreducible k-points. The sums over the Fermi surface are at 300 K, without spin–orbit coupling. The plasma frequency is Drude's, unscreened. All electrons are taken to have one mean free path λ, which isn't calculated. Correlations that make electrons heavier are left out.", "These are the figures of the magnetic order that is given, and can change much with that order."], "caution": "The crystal's structure or ground state is in some doubt; see the notes after the results.", "values": {"plasma_frequency_eV": 1.74, "rms_fermi_velocity_1e5_m_per_s": 3.04, "resistivity_times_mean_free_path_1e-16_ohm_m2": 52.7, "lowest_plasma_frequency_eV": 0.69, "highest_plasma_frequency_eV": 2.75, "resistivity_times_mean_free_path_along_best_axis_1e-16_ohm_m2": 22.1, "resistivity_times_mean_free_path_along_worst_axis_1e-16_ohm_m2": 285}, "structure": {"cell": {"a": 15.01, "b": 4.255, "c": 7.501, "beta": 99.29}, "sites": [["Ba", "4i", 0.1004, 0, 0.3804], ["Ba", "4i", 0.3907, 0, 0.1755], ["Pt", "2a", 0, 0, 0], ["N", "2d", 0, 0.5, 0.5]], "relaxed_in": "r²SCAN+rVV10", "starting_structure": "a calculated one from the Alexandria database"}, "ground_state": {"method": "r²SCAN+rVV10", "program": "dft", "energy_above_hull_meV_per_atom": null, "magnetic_order": "antiferromagnetic"}, "notes_on_the_results": {"notes": ["The plasma frequency is 2.75 eV along b, 1.04 at 4° from [10−1] and 0.69 at 28° from the normal to the ab plane, with a root mean square of 1.74. On their own k-mesh, these sums have 0.49 states per eV and atom at the Fermi level.", "The resistivity times λ is 22.1 × 10⁻¹⁶ Ω m² along b, 122 at 5° from [10−1] and 285 at 30° from the normal to the ab plane, with a harmonic mean of 52.7.", "The remaining notes are on the crystal's structure and ground state.", "The spin density's absolute value adds up to 0.95 μB per formula unit, and the moments within atomic spheres, without their signs, to 0.04. Before it's relaxed, this state lies 3.5 meV per atom below the one without spin, and 3.0 on a finer k-mesh. Another pattern of the spins is too close in energy to rank, so the pattern is in doubt, and with it the bands near the Fermi level. DFT often gives a metal weak moments that the real one lacks, so this one's may not be real.", "A further run with spin–orbit coupling ended with markedly other moments than the ground state's, which may or may not be the coupling's doing.", "The energy above the hull has no value, since the competing phases weren't searched for spins that no one atom holds, which could lower them too. The crystal's state without spin lies at least 57 meV per atom above the hull, by our list of measured and predicted phases in the same method, and perhaps much more."]}, "run_times": {"this_property": ["r²SCAN+rVV10 single point with band energies, 4 runs (6 atoms, 432 k-points, spin-polarised): from 3.1 min (bands at 104 k-points) to 8.6 min (bands at 320 k-points) on 4 vCPUs (Intel Xeon), summing to 22 min.", "r²SCAN+rVV10 single point with band energies (6 atoms, 432 k-points, bands at 685 k-points, spin-polarised): 89 s on 16 vCPUs (Intel Xeon).", "BoltzTraP2, band interpolation and Boltzmann transport, 3 runs (6 atoms, 6 bands): from 4 s (104 irreducible k-points) to 6 s (685 irreducible k-points) on 4 vCPUs (AMD EPYC), summing to 14 s.", "Together these used 1.9 vCPU-hours."]}}